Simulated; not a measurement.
{"formula": "Tl3Ca2TaS6", "space_group": "C2/m", "property": "band gap", "method": {"name": "HSE06, without phonons or spin–orbit coupling, but for the values that name the coupling", "program": "dft", "known_error": "In our tests on 150 semiconductors to which it gave 1 to 4 eV, HSE06 missed the measured gap by 0.3 eV on average, and was up to about 1 eV too narrow in ionic ones."}, "notes": ["The change that spin–orbit coupling makes to the gap is from HSE06 made self-consistent with it.", "In our tests on 16 gaps under 4 eV, HSE06 with the coupling was 0.2 eV narrower than measured on average, and it can be 1 eV narrower in an ionic crystal.", "Coordinates of k are in the reciprocal axes of the conventional cell."], "structure": {"cell": {"a": 6.835, "b": 11.752, "c": 7.598, "beta": 106.87}, "sites": [["Tl", "2a", 0, 0, 0], ["Tl", "4g", 0, 0.3284, 0], ["Ca", "4h", 0, 0.1658, 0.5], ["Ta", "2d", 0, 0.5, 0.5], ["S", "4i", 0.272, 0, 0.7055], ["S", "8j", 0.2128, 0.3522, 0.6943]], "relaxed_in": "r²SCAN+rVV10", "starting_structure": "a calculated one from the Alexandria database"}, "values": {"band_gap_eV": 1.18, "gap_type": "indirect", "valence_top_at": "zone-boundary point k = (0, 0, 0.5)", "conduction_bottom_at": "zone-boundary point k = (0, 1, 0.5)", "least_direct_gap_eV": 1.52, "least_direct_gap_at": "zone-boundary point k = (0, 0, 0.5)", "band_gap_with_spin_orbit_eV": 1.1, "least_direct_gap_with_spin_orbit_eV": 1.35}, "ground_state": {"method": "r²SCAN+rVV10", "program": "dft", "energy_above_hull_meV_per_atom": 29, "band_gap_eV": 0.8, "band_gap_with_spin_orbit_eV": 0.73, "magnetic_order": "none"}, "run_times": {"this_property": ["HSE06 single point with band energies, 2 runs (12 atoms): 8 s (18 k-points, bands at 1 k-point) and 28 s (63 k-points, bands at 5 k-points) on 16 vCPUs (Intel Xeon).", "HSE06+SOC single point with band energies (12 atoms, 18 k-points, bands at 1 k-point): 84 s on 16 vCPUs (Intel Xeon).", "Together these used 32 vCPU-minutes."]}}